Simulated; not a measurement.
{"formula": "Sr2NiMoO6", "space_group": "Fm-3m", "property": "Bader charges", "method": {"name": "r²SCAN+U (U = 2.4 eV on Ni and 2.7 eV on Mo), with Bader's analysis of the density", "program": "our DFT code", "known_error": "In our tests on over 100 crystals, our DFT code's and VASP's mean charges of an element differed by 0.01 e in the median, and by about 0.3 e at most, in perchlorates, where our DFT code's match a calculation with all the electrons."}, "notes": ["A Bader charge is not an oxidation state: in a salt it's usually smaller, and in an alloy it also counts how the atoms share the space.", "Our own script averages the atoms' charges, and gives any maximum of the density on a bond between two like atoms of a non-metal or metalloid to those atoms.", "The remaining notes are on the crystal's structure and ground state.", "A measured crystal that otherwise matches it is reported with a distortion to a lower symmetry, which the calculated one lacks.", "A real form can lie above another if it is made at high pressure or temperature. DFT can also misrank two forms, as r²SCAN puts rutile above anatase, and hcp Co above bcc.", "In our tests on oxides of divalent Mn or Ni, the gap in r²SCAN with a U was mostly too narrow, by up to 1.8 eV.", "r²SCAN+U can choose the wrong magnetic order, or give one to a crystal that really has none."], "values": {"mean_charges_e": {"Sr": 1.65, "Ni": 1.38, "Mo": 2.89, "O": -1.26}, "mean_basin_volumes_Å3": {"Sr": 15.9, "Ni": 8.2, "Mo": 8.1, "O": 12.4}}, "structure": {"cell": {"a": 7.878}, "sites": [["Sr", "8c", 0.25, 0.25, 0.25], ["Ni", "4a", 0, 0, 0], ["Mo", "4b", 0.5, 0.5, 0.5], ["O", "24e", 0.2579, 0, 0]], "relaxed_in": "r²SCAN+U (U = 2.4 eV on Ni and 2.7 eV on Mo)", "starting_structure": "a calculated one from the Materials Project"}, "ground_state": {"method": "r²SCAN+U", "program": "our DFT code", "energy_above_hull_meV_per_atom": 6, "magnetic_order": "antiferromagnetic"}, "notes_on_the_results": {"notes": ["The remaining notes are on the crystal's structure and ground state.", "The crystal lies 6 meV per atom above another structure of this formula, a measured one (COD 4031530) in space group I4/m."]}, "run_times": {"this_property": ["Our DFT code, r²SCAN+U single point with Bader charges (20 atoms, 256 k-points, spin-polarised): 34 s on 16 vCPUs (AMD EPYC)."]}}